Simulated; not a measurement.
{"formula": "Fe2PtI8", "space_group": "C2/m", "property": "electric field gradients and quadrupole couplings", "method": {"name": "r²SCAN+U+rVV10 (U = 2.5 eV on Fe)", "program": "dft", "known_error": "In our tests on 74 crystals, none a known magnet or with a U, 83 quadrupole couplings lay typically 10% from the measured ones, but small ones can be far off, and in four salts with nearly degenerate d orbitals Fe's Mössbauer splittings were mostly 1.6 to 3 times too large."}, "notes": ["The gradients are for atoms at rest. Vzz is the tensor's principal value of largest size. A coupling is the size of eQVzz/h, for the isotope's tabulated quadrupole moment Q (Stone, IAEA, INDC(NDS)-0833, 2021). A site's number counts its element's sites in the structure's order.", "Spin–orbit coupling is left out, which can move the gradients at and beside Pt and I. In our tests it moved some heavy elements' by next to nothing, and Bi's in Bi₂Se₃ by over half.", "The gradients are those of the magnetic state, whose order, uneven filling of the orbitals or slight distortion can give a site a gradient or an asymmetry that the structure's symmetry forbids. Where it makes a site's atoms differ, the largest is given. An NQR line leaves out the hyperfine field of that order, which would split it.", "The remaining notes are on the crystal's structure and ground state.", "In our tests on five chlorides and bromides, the gap in r²SCAN with a U was up to 1.5 eV too narrow.", "With spin–orbit coupling a gap in r²SCAN+U+rVV10 is usually too narrow, so it needn't be nearer the real one than the gap without.", "r²SCAN+U+rVV10 can choose the wrong magnetic order, or give one to a crystal that really has none."], "caution": "Some of these results are doubtful; see the notes after them.", "values": {"sites": {"Fe": {"Vzz_1e21_V_per_m2": 6.78, "asymmetry": 0.67}, "Pt": {"Vzz_1e21_V_per_m2": null}, "I1": {"Vzz_1e21_V_per_m2": 33.7, "asymmetry": 0.06, "Vzz_axis": "towards a neighbouring Fe", "isotope": "127I", "quadrupole_coupling_size_MHz": 561, "highest_NQR_line_MHz": 168}, "I2": {"Vzz_1e21_V_per_m2": 28.2, "asymmetry": 0.02, "Vzz_axis": "towards a neighbouring Fe", "isotope": "127I", "quadrupole_coupling_size_MHz": 469, "highest_NQR_line_MHz": 141}, "I3": {"Vzz_1e21_V_per_m2": -49.4, "asymmetry": 0.88, "Vzz_axis": "at 88° to its shortest bond (to Fe)", "isotope": "127I", "quadrupole_coupling_size_MHz": 821, "highest_NQR_line_MHz": 221}}}, "structure": {"cell": {"a": 13.611, "b": 8.29, "c": 7.567, "beta": 95}, "sites": [["Fe", "4i", 0.2062, 0, 0.3376], ["Pt", "2a", 0, 0, 0], ["I", "4i", 0.1575, 0, 0.6503], ["I", "4i", 0.3879, 0, 0.3175], ["I", "8j", 0.1163, 0.2274, 0.1431]], "relaxed_in": "r²SCAN+U+rVV10 (U = 2.5 eV on Fe)", "starting_structure": "a calculated one, made by putting other elements into a structure from the Materials Project or the Crystallography Open Database and relaxing it with the learned potential PET-OMat"}, "ground_state": {"method": "r²SCAN+U+rVV10", "program": "dft", "energy_above_hull_meV_per_atom": 131, "magnetic_order": "antiferromagnetic"}, "notes_on_the_results": {"notes": ["In 10²¹ V/m², Vzz comes out as −20.3 (asymmetry 0.08) at Pt. That isn't given as a value, since it's what is left of large parts that cancel, on which our codes have disagreed.", "By Löwdin's projections, I1's p orbital along the axis of Vzz holds 1.65 electrons, and the two across it 1.88 each on average; I2's p orbital along the axis of Vzz holds 1.66 electrons, and the two across it 1.86 each on average; I3's p orbital along the axis of Vzz holds 1.93 electrons, and the two across it 1.62 each on average. These counts move charge from anions to cations, so they compare only between sites with like neighbours, and to about 0.03 electron. In our tests such counts followed large changes of a gradient, but not always those of about 10%.", "Where the asymmetry is near 1, Vzz's sign and axis say little.", "The remaining notes are on the crystal's structure and ground state.", "The crystal's relaxation moved far from the starting structure.", "The ground state's band edges weren't searched for again with spin–orbit coupling, so its gap with that may be too wide."]}, "run_times": {"this_property": ["r²SCAN+U+rVV10 single point with electric field gradients (22 atoms, 48 k-points, spin-polarised): 41 s on 16 vCPUs (AMD EPYC).", "r²SCAN+U+rVV10 single point (22 atoms, 48 k-points, spin-polarised): 3.0 min on 16 vCPUs (Intel Xeon).", "Together these used 59 vCPU-minutes."]}}